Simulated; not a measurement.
{"material": "amorphous Hf₇₈Ta₂₂ oxide", "nominal_atomic_percent": {"Hf": 25.08, "O": 67.85, "Ta": 7.07}, "how_its_cells_were_made": "The learned potential PET-MAD-S 1.6 cooled 6 melts of about 100 atoms (starting temperature 4300 to 4500 K) at 95 to 99 K/ps, with its pressure corrected to DFT's, to 45% of their starting temperature, and then to 300 K in a few ps. VASP, in r²SCAN+rVV10 without spin, then relaxed each glass's atoms and volume at 0 K. Springs kept the hot anions from pairing. So fast a quench leaves more disorder than a real glass has, and the composition may really crystallise or unmix.", "cells": 6, "density": {"method": "The volume that VASP's r²SCAN+rVV10 gave after the learned potential's quench.", "known_error": "It was 4% from the measured density (root mean square) in 45 oxide glasses and dense films.", "g_per_cm3": 9.02}, "thermal_conductivity": {"method": "Calculated by the harmonic theory of Allen and Feldman, in r²SCAN+rVV10 without spin, by our plane-wave PAW DFT code. That relaxed each cell's atoms again at its volume, to 0.003 eV/Å, and found its force constants by perturbation theory, at 500 eV and Γ. They were interpolated to 4×4×4 wavevectors, with the long-ranged forces of the Born charges. A mode's diffusivity sums its couplings to the others by the heat flux, and we gave that sum's delta function a Gaussian's standard deviation of 1.1 to 1.2 meV, which is four spacings of the lower half of the modes. The modes have Bose–Einstein statistics, and the structure is frozen at every temperature. Anharmonicity, the long free paths of sound waves, any electrons' heat and a film's interfaces are left out.", "known_error": "It usually reads low, and it failed its check on films. For about 55 bulk oxide glasses at room temperature, it gave a median 0.8 of the measured value, and 0.65 to 1.1 for eight in ten. About a quarter of those were measured as diffusivities, which we multiplied by our own heat capacities. For 19 oxide and nitride films the median was 0.8 too, but that range was 0.5 to 1.6, and it predicted the changes between one laboratory's films no better than assuming none. In–Zn and In–Ga–Zn oxides read 0.45 to 0.75, and no oxide of Hf or Zr could be checked. Other temperatures are nearly unchecked, and the cold values can be much lower still, as Si₃N₄'s was at 100 K.", "numerical_tests": "In tests on three to fourteen oxide cells each, other k-points, a higher cutoff or HSE06 moved the value at 300 K by under 2%. Twice the atoms moved Al₂O₃'s by 2%, and SiO₂'s by −1 ± 8%. VASP's force constants, with our own sum, agreed within 3% in two cells.", "cautions": ["Some of these results are doubtful; see the notes after them."], "at_300_k_w_per_m_k": 0.808, "its_standard_error_over_the_cells": 0.02, "by_cell_at_300_k_w_per_m_k": {"1": 0.732, "2": 0.849, "3": 0.882, "4": 0.804, "5": 0.787, "6": 0.797}, "thermal_diffusivity_at_300_k_mm2_per_s": 0.327, "by_temperature_w_per_m_k": {"100 K": 0.396, "150 K": 0.545, "200 K": 0.66, "250 K": 0.746, "300 K": 0.808, "400 K": 0.888, "500 K": 0.933, "600 K": 0.961}, "notes_on_the_results": {"cautions": ["In cells 2, 3 and 4, some interpolated modes away from Γ are imaginary, and are left out."]}}, "minimum_thermal_conductivity": {"method": "Cahill and Pohl's formula, for comparison, with the speeds of sound from Voigt's averages of VASP's r²SCAN+rVV10 elastic constants. For those a learned potential proposed how the ions follow a strain.", "known_error": "For about 75 oxides and nitrides, the value at 300 K was a median 1.0 times the measured one, and 0.7 to 1.6 for eight in ten. Such cells' Young's moduli average about a fifth under the measured ones, so the speeds are probably a tenth low.", "longitudinal_and_transverse_speeds_km_per_s": [4.63, 2.35], "at_300_k_w_per_m_k": 0.87, "at_high_temperature_w_per_m_k": 0.96}, "thermodynamics": {"method": "Our harmonic sums over the same r²SCAN+rVV10 modes of our DFT code, at constant volume.", "known_error": "They weren't checked against measurements. They leave out anharmonicity, expansion, the glass transition and the configurational entropy.", "heat_capacity_j_per_g_k": {"100 K": 0.117, "150 K": 0.172, "200 K": 0.216, "250 K": 0.249, "300 K": 0.274, "400 K": 0.306, "500 K": 0.324, "600 K": 0.335}, "vibrational_entropy_at_300_k_j_per_k_and_mole_of_atoms": 20.4, "zero_point_energy_mev_per_atom": 68.7}, "vibrations": {"method": "Our sums over the same harmonic r²SCAN+rVV10 modes and Allen–Feldman diffusivities of our DFT code, with the cells pooled. A participation ratio is 1 where all atoms share a mode's energy equally.", "known_error": "They weren't checked against measurements. In four cells of various glasses, VASP's wavenumbers agreed within about 5 cm⁻¹ (root mean square). So small a cell describes the lowest band poorly, and overstates a localised mode's participation ratio.", "columns": ["per cent of the modes", "their mean diffusivity in mm²/s", "per cent of the conductivity at 300 K", "their mean participation ratio at Γ", "per cent of the infrared intensity at Γ, by the Born charges of every cell"], "by_wavenumber_per_cm": {"0 to 50": [2.2, 0.729, 6.5, 0.18, 0.2], "50 to 100": [8.4, 0.447, 15.1, 0.24, 0.7], "100 to 150": [10.0, 0.374, 14.8, 0.27, 1.5], "150 to 200": [9.0, 0.326, 11.2, 0.33, 3.2], "200 to 250": [8.1, 0.242, 7.2, 0.36, 5.7], "250 to 300": [6.8, 0.25, 6.0, 0.34, 10.0], "300 to 350": [6.5, 0.284, 6.1, 0.33, 13.5], "350 to 400": [6.7, 0.302, 6.3, 0.34, 13.4], "400 to 450": [6.8, 0.299, 5.9, 0.34, 11.2], "450 to 500": [6.6, 0.304, 5.4, 0.31, 8.5], "500 to 550": [6.2, 0.285, 4.3, 0.29, 8.3], "550 to 600": [5.3, 0.29, 3.4, 0.27, 6.8], "600 to 650": [4.4, 0.299, 2.6, 0.26, 5.0], "650 to 700": [3.3, 0.333, 2.0, 0.26, 3.8], "700 to 750": [3.0, 0.323, 1.6, 0.25, 2.5], "750 to 800": [2.8, 0.242, 1.0, 0.22, 2.3], "800 to 850": [2.0, 0.162, 0.4, 0.13, 1.7], "850 to 900": [1.2, 0.082, 0.1, 0.07, 1.0], "900 to 950": [0.7, 0.05, 0.0, 0.04, 0.6], "950 to 1000": [0.2, 0.01, 0.0, 0.04, 0.2]}}, "dielectric_response": {"method": "Perturbation theory in r²SCAN+rVV10 by our DFT code, on a shifted 2×2×2 mesh, with the ions' part from the harmonic modes at Γ. One soft mode can dominate that part in a cell, so these are medians over every cell.", "known_error": "These weren't themselves checked against measurements. In 356 oxide cells both constants were a median 2% above those of a method in VASP, whose static constant erred by about 25% against measured oxides. That one was 1.6 to 1.8 times too high for five of nine films with much La or Zr, and only 0.4 to 0.6 of the four highest measured constants, those of Nb₂O₅, SrTa₂O₆, LaLuO₃ and a bismuth borate.", "electronic_dielectric_constant": 4.39, "static_dielectric_constant": 20.5, "mean_born_charges_e": {"Hf": 5.08, "O": -2.5, "Ta": 5.86}}, "run_times": ["r²SCAN+rVV10 relaxation, perturbation theory with a field and Allen–Feldman sums in our DFT code, 6 runs (96 to 103 atoms): 730 to 975 s each on 16 vCPUs (AMD EPYC)."]}